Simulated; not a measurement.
{"formula": "C15H14BrNO", "space_group": "C2", "property": "Bader charges", "method": {"name": "r²SCAN+rVV10, with Bader's analysis of the density", "program": "our DFT code", "known_error": "In our tests on over 100 crystals, our DFT code's and VASP's mean charges of an element differed by 0.01 e in the median, and by about 0.3 e at most, in perchlorates, where our DFT code's match a calculation with all the electrons."}, "notes": ["Sites are numbered by element in the order of the structure's list, and are given only where an element's atoms differ by 0.05 e or more.", "A Bader charge is not an oxidation state: in a salt it's usually smaller, and in an alloy it also counts how the atoms share the space.", "Our own script averages the atoms' charges, and gives any maximum of the density on a bond between two like atoms of a non-metal or metalloid to those atoms.", "The remaining notes are on the crystal's structure and ground state.", "In a crystal of molecules, the gap in r²SCAN+rVV10 was typically 35 to 45% narrower than by G₀W₀ in our tests."], "structure": {"cell": {"a": 20.922, "b": 5.643, "c": 14.128, "beta": 130.39}, "sites": [["C", "4c", 0.0517, 0, 0.2272], ["C", "4c", 0.0977, 0.8669, 0.4335], ["C", "4c", 0.0981, 0.8303, 0.3364], ["C", "4c", 0.0964, 0.9744, 0.9285], ["C", "4c", 0.1012, 0.0705, 0.187], ["C", "4c", 0.1351, 0.7036, 0.5301], ["C", "4c", 0.1375, 0.6285, 0.3381], ["C", "4c", 0.1745, 0.5036, 0.5314], ["C", "4c", 0.1688, 0.6348, 0.0748], ["C", "4c", 0.1727, 0.8567, 0.0316], ["C", "4c", 0.1761, 0.4676, 0.4355], ["C", "4c", 0.177, 0.3557, 0.8074], ["C", "4c", 0.1802, 0.1375, 0.7644], ["C", "4c", 0.2431, 0.5279, 0.1769], ["C", "4c", 0.2507, 0.9644, 0.0912], ["H", "4c", 0.0356, 0.1594, 0.2525], ["H", "4c", 0.0506, 0.6407, 0.9519], ["H", "4c", 0.0669, 0.0234, 0.4324], ["H", "4c", 0.067, 0.2024, 0.1131], ["H", "4c", 0.1022, 0.1451, 0.8978], ["H", "4c", 0.132, 0.7291, 0.603], ["H", "4c", 0.1117, 0.9164, 0.1521], ["H", "4c", 0.1374, 0.5957, 0.2622], ["H", "4c", 0.1227, 0.0549, 0.6849], ["H", "4c", 0.1621, 0.1435, 0.2652], ["H", "4c", 0.2036, 0.3758, 0.6063], ["H", "4c", 0.2075, 0.3128, 0.4374], ["H", "4c", 0.2394, 0.3594, 0.2098], ["H", "4c", 0.2533, 0.1338, 0.0576], ["O", "4c", 0.0956, 0.5285, 0.0214], ["N", "4c", 0.0248, 0.8807, 0.8769], ["Br", "4c", 0.0715, 0.5076, 0.7231]], "relaxed_in": "r²SCAN+rVV10", "starting_structure": "a measured one from the Crystallography Open Database"}, "values": {"mean_charges_e": {"C": 0.09, "H": 0.09, "O": -1.21, "N": -1.27, "Br": -0.09}, "charges_of_unlike_sites_e": {"C1": 0.39, "C2": -0.05, "C3": -0.02, "C4": 0.72, "C5": -0.02, "C6": -0.05, "C7": -0.05, "C8": -0.05, "C9": 0.62, "C10": -0.01, "C11": -0.04, "C12": -0.12, "C13": 0.0, "C14": -0.02, "C15": -0.01, "H1": 0.02, "H2": 0.63, "H3": 0.04, "H4": 0.05, "H5": 0.08, "H6": 0.04, "H7": 0.02, "H8": 0.05, "H9": 0.07, "H10": 0.01, "H11": 0.05, "H12": 0.06, "H13": 0.07, "H14": 0.09}, "mean_basin_volumes_Å3": {"C": 10.4, "H": 6.2, "O": 17.8, "N": 14.1, "Br": 36.5}}, "ground_state": {"method": "r²SCAN+rVV10", "program": "our DFT code", "energy_above_hull_meV_per_atom": 219, "magnetic_order": "none"}, "notes_on_the_results": {"notes": ["The remaining notes are on the crystal's structure and ground state.", "Its volume ends 8% smaller than in the measured structure from which it began. The calculation leaves out thermal and zero-point expansion."]}, "run_times": {"this_property": ["Our DFT code, r²SCAN+rVV10 single point with Bader charges (64 atoms, 81 k-points): 42 s on 16 vCPUs (Intel Xeon)."]}}